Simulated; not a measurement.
{"formula": "LaRh4O8", "space_group": "C2/m", "property": "electric field gradients and quadrupole couplings", "method": {"name": "r²SCAN", "program": "dft", "known_error": "In our tests on 74 crystals, none a known magnet or with a U, 83 quadrupole couplings lay typically 10% from the measured ones, but small ones can be far off, and in four salts with nearly degenerate d orbitals Fe's Mössbauer splittings were mostly 1.6 to 3 times too large."}, "notes": ["The gradients are for atoms at rest. Vzz is the tensor's principal value of largest size. A coupling is the size of eQVzz/h, for the isotope's tabulated quadrupole moment Q (Stone, IAEA, INDC(NDS)-0833, 2021). A site's number counts its element's sites in the structure's order.", "The gradients are those of the magnetic state, whose order, uneven filling of the orbitals or slight distortion can give a site a gradient or an asymmetry that the structure's symmetry forbids. Where it makes a site's atoms differ, the largest is given. An NQR line leaves out the hyperfine field of that order, which would split it.", "The remaining notes are on the crystal's structure and ground state.", "Without a U, r²SCAN can turn an insulating oxide or halide with moments into a metal.", "r²SCAN can give a metal moments that are too large, or that the real one lacks, and can choose the wrong order."], "caution": "The crystal's structure or ground state is in some doubt; see the notes after the results.", "values": {"sites": {"La": {"Vzz_1e21_V_per_m2": -25.7, "asymmetry": 0.15, "Vzz_axis": "at 44° to its shortest bond (to O)", "isotope": "139La", "quadrupole_coupling_size_MHz": 128, "highest_NQR_line_MHz": 27.3}, "Rh1": {"Vzz_1e21_V_per_m2": 5.16, "asymmetry": 0.15}, "Rh2": {"Vzz_1e21_V_per_m2": 3.94, "asymmetry": 0.27}, "O1": {"Vzz_1e21_V_per_m2": -2.71, "asymmetry": 0.19, "isotope": "17O", "quadrupole_coupling_size_MHz": 1.68, "highest_NQR_line_MHz": 0.5}, "O2": {"Vzz_1e21_V_per_m2": -3.57, "asymmetry": 0.06, "isotope": "17O", "quadrupole_coupling_size_MHz": 2.21, "highest_NQR_line_MHz": 0.662}, "O3": {"Vzz_1e21_V_per_m2": -3.02, "asymmetry": 0.17, "isotope": "17O", "quadrupole_coupling_size_MHz": 1.87, "highest_NQR_line_MHz": 0.557}}}, "structure": {"cell": {"a": 10.606, "b": 6.119, "c": 7.696, "beta": 132.94}, "sites": [["La", "2a", 0, 0, 0], ["Rh", "4h", 0, 0.2518, 0.5], ["Rh", "4i", 0.2591, 0, 0.516], ["O", "4i", 0.0014, 0, 0.6788], ["O", "4i", 0.495, 0, 0.3285], ["O", "8j", 0.2419, 0.2416, 0.316]], "relaxed_in": "r²SCAN", "starting_structure": "a calculated one from the Alexandria database"}, "ground_state": {"method": "r²SCAN", "program": "dft", "energy_above_hull_meV_per_atom": 80, "magnetic_order": "ferromagnetic", "kind_of_order_is_decided_in_this_method": false}, "notes_on_the_results": {"notes": ["At Rh1, Rh2, O1, O2 and O3, a coarser mesh of k-points may change the gradient by up to a quarter, or by 0.04 × 10²¹ V/m² where it is small.", "The remaining notes are on the crystal's structure and ground state.", "Another structure of this formula, one from Alexandria in space group R-3m, lies 20 meV per atom below the crystal.", "The magnetic order is undecided, since the lowest states are too close to rank with confidence.", "The ground state's Fermi level lies about 0.2 eV below a gap of about 1.4 eV, with 1 hole between them for every 13 atoms."]}, "run_times": {"this_property": ["r²SCAN single point with electric field gradients, 2 runs (13 atoms, spin-polarised): 52 s (500 k-points) and 1.8 min (1,080 k-points) on 16 vCPUs (Intel Xeon)."]}}